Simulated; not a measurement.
{"formula": "La2W2O9", "space_group": "P-1", "property": "electric field gradients and quadrupole couplings", "method": {"name": "r²SCAN", "program": "dft", "known_error": "In our tests on 74 crystals, 83 quadrupole couplings of various elements lay typically 10% from the measured ones, and within 25% four times in five, though small ones can be far off."}, "notes": ["The gradients are for atoms at rest. Vzz is the tensor's principal value of largest size. A coupling is the size of eQVzz/h, for the isotope's tabulated quadrupole moment Q (Stone, IAEA, INDC(NDS)-0833, 2021). A site's number counts its element's sites in the structure's order.", "Spin–orbit coupling is left out, which can move the gradients at and beside W. In our tests it moved some heavy elements' by next to nothing, and Bi's in Bi₂Se₃ by over half.", "We haven't compared a gradient at W1 and W2 with measurement, so the known error doesn't cover it.", "The remaining notes are on the crystal's structure and ground state.", "In a wide-gap oxide of Ti, V, Nb, Ta, Mo or W, the gap in r²SCAN is typically 0 to 15% below the measured edge of absorption, by our tests."], "caution": "Some of these results are doubtful; see the notes after them.", "structure": {"cell": {"a": 7.048, "b": 7.291, "c": 7.305, "alpha": 70.41, "beta": 83.42, "gamma": 84.98}, "sites": [["La", "2i", 0.124, 0.4123, 0.2708], ["La", "2i", 0.3427, 0.8486, 0.7419], ["W", "2i", 0.222, 0.9384, 0.2711], ["W", "2i", 0.3435, 0.3543, 0.7972], ["O", "2i", 0.0091, 0.0956, 0.2287], ["O", "2i", 0.1582, 0.7458, 0.4908], ["O", "2i", 0.1545, 0.3539, 0.6502], ["O", "2i", 0.1818, 0.5282, 0.9039], ["O", "2i", 0.2275, 0.818, 0.0887], ["O", "2i", 0.3127, 0.0899, 0.4167], ["O", "2i", 0.3565, 0.1971, 0.0545], ["O", "2i", 0.4787, 0.4649, 0.2919], ["O", "2i", 0.4873, 0.1543, 0.7233]], "relaxed_in": "r²SCAN", "starting_structure": "a measured one from the Crystallography Open Database"}, "values": {"sites": {"La1": {"Vzz_1e21_V_per_m2": 9.6, "asymmetry": 0.75, "Vzz_axis": "at 80° to its shortest bond (to O)", "isotope": "139La", "quadrupole_coupling_size_MHz": 47.8, "highest_NQR_line_MHz": 9.63}, "La2": {"Vzz_1e21_V_per_m2": -14.8, "asymmetry": 0.37, "Vzz_axis": "at 58° to its shortest bond (to O)", "isotope": "139La", "quadrupole_coupling_size_MHz": 73.6, "highest_NQR_line_MHz": 15.5}, "W1": {"Vzz_1e21_V_per_m2": -36.5, "asymmetry": 0.87}, "W2": {"Vzz_1e21_V_per_m2": -22.7, "asymmetry": 0.77}, "O1": {"Vzz_1e21_V_per_m2": -1.92, "asymmetry": 0.79, "isotope": "17O", "quadrupole_coupling_size_MHz": 1.19, "highest_NQR_line_MHz": 0.326}, "O2": {"Vzz_1e21_V_per_m2": -1.43, "asymmetry": 0.63, "isotope": "17O", "quadrupole_coupling_size_MHz": 0.884, "highest_NQR_line_MHz": 0.249}, "O3": {"Vzz_1e21_V_per_m2": 2.45, "asymmetry": 0.67, "isotope": "17O", "quadrupole_coupling_size_MHz": 1.52, "highest_NQR_line_MHz": 0.423}, "O4": {"Vzz_1e21_V_per_m2": 0.77, "asymmetry": 0.94, "isotope": "17O", "quadrupole_coupling_size_MHz": 0.477, "highest_NQR_line_MHz": 0.127}, "O5": {"Vzz_1e21_V_per_m2": 2.9, "asymmetry": 0.96, "isotope": "17O", "quadrupole_coupling_size_MHz": 1.79, "highest_NQR_line_MHz": 0.477}, "O6": {"Vzz_1e21_V_per_m2": 2.53, "asymmetry": 0.77, "isotope": "17O", "quadrupole_coupling_size_MHz": 1.56, "highest_NQR_line_MHz": 0.429}, "O7": {"Vzz_1e21_V_per_m2": 4.82, "asymmetry": 0.96, "isotope": "17O", "quadrupole_coupling_size_MHz": 2.98, "highest_NQR_line_MHz": 0.794}, "O8": {"Vzz_1e21_V_per_m2": 2.57, "asymmetry": 0.64, "isotope": "17O", "quadrupole_coupling_size_MHz": 1.59, "highest_NQR_line_MHz": 0.447}, "O9": {"Vzz_1e21_V_per_m2": 3.83, "asymmetry": 0.65, "isotope": "17O", "quadrupole_coupling_size_MHz": 2.37, "highest_NQR_line_MHz": 0.665}}}, "ground_state": {"method": "r²SCAN", "program": "dft", "energy_above_hull_meV_per_atom": 0, "magnetic_order": "none"}, "notes_on_the_results": {"notes": ["Where the asymmetry is near 1, Vzz's sign and axis say little."]}, "run_times": {"this_property": ["r²SCAN single point with electric field gradients (26 atoms, 120 k-points): 16 s on 16 vCPUs (AMD EPYC)."]}}